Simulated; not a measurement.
{"material": "amorphous Hf₀.₈Mg₀.₂O₁.₈ on 4H-SiC", "family": "amorphous insulators on GaN and silicon carbide", "design": {"channel": "4H-SiC", "host": "Hf", "guest": "Mg", "share": 0.2, "nitrogen": 0}, "what": "one cell of amorphous Hf₀.₈Mg₀.₂O₁.₈", "formula": "Hf28Mg7O63", "method": "Quenched from the melt with the learned potential PET-MAD, which also gave the vibrations, and relaxed with its cell in r²SCAN (our DFT code). The gap with vibrations is from one snapshot, so its difference from the gap at rest is noisy. A gap is at Γ. It passes over one filled level for every 20 anions, and up to as many empty ones that are spread over fewer than ten atoms. The optical permittivity is from r²SCAN in VASP.", "check_against_measurements": {"summary": "Barriers for holes were compared with 18 photoemission values from three groups, mostly of simple oxides on GaN. A change of insulator within one group's values was 0.63 eV off, against 1.03 eV for predicting no change, but among the metal oxides alone it was hardly better than predicting no change. Barriers for electrons failed the same check (1.6 eV off, no better than no change), and oxynitrides, the interface's own dipole and the other properties are unchecked.", "properties": {"barrier for holes": {"bar": "missed, with an error in a change of 0.63 eV, where 0.5 was allowed and predicting no change gives 1.03", "least_change_taken_as_resolved": "0.65 eV"}}, "failed": {"barrier for electrons": "an error in a change of 1.63 eV, against a bar of 0.50 and 1.60 for predicting no change"}}, "known_limit": "Against 12 measured cases on GaN and SiC, ten of this method's conduction edges were within about 0.8 eV, as often high as low. MgO's was about 3 eV too low, and that of an oxide of Al and Ti 1.5 eV too high. So a change in the barrier for electrons between insulators was no better than predicting none.", "caveats": ["By our own rule, a cell is partly crystallised if its cations' strongest Bragg peak is over half a perfect crystal's. Glassy ones have 0.15 to 0.4 of it, and some lie between.", "The hybrid's gaps of these glasses can miss those of real films by about 2 eV either way. Silica's is 9.9 eV against a measured 8.9 (Afanas'ev and Stesmans, 2000), and MgO's barriers on GaN are 2.3 eV for holes and 0.1 for electrons, against a measured 1.2 and 2.8 (Supardan and colleagues, 2019)."], "quench_ps": 13.8, "partly_crystallised": false, "density_g_cm3": 8.569, "optical_permittivity_zz": 4.044, "gap_ev": {"r2scan": 4.522, "hse06": 5.593, "dielectric_dependent_pbe0": 6.321, "dielectric_dependent_pbe0_with_vibrations": 5.755}, "cations": {"Hf": {"anions_around": 6.5, "median_bond_angstrom": 2.126}, "Mg": {"anions_around": 5.0, "median_bond_angstrom": 2.053}}, "largest_force_left_ev_angstrom": 0.045, "structure_from_learned_potential": {"lattice_angstrom": [[10.638, 0.0, 0.0], [0.0, 10.638, 0.0], [0.0, 0.0, 10.638]], "sites_fractional": [["Hf", 0.2728, 0.3997, 0.6872], ["O", 0.9771, 0.3442, 0.1198], ["O", 0.4454, 0.4864, 0.6387], ["O", 0.0108, 0.4754, 0.8615], ["Hf", 0.8257, 0.6441, 0.4854], ["Hf", 0.8045, 0.2064, 0.3941], ["Mg", 0.1831, 0.4119, 0.3781], ["Hf", 0.7057, 0.8193, 0.7985], ["O", 0.8096, 0.0259, 0.4711], ["O", 0.7861, 0.8988, 0.1675], ["O", 0.1749, 0.502, 0.5426], ["Hf", 0.4207, 0.6775, 0.7206], ["O", 0.2718, 0.0531, 0.732], ["O", 0.32, 0.0429, 0.4534], ["O", 0.5398, 0.8515, 0.6791], ["Hf", 0.1366, 0.6901, 0.514], ["Hf", 0.9294, 0.3479, 0.633], ["O", 0.1118, 0.2892, 0.6718], ["Hf", 0.2147, 0.134, 0.9128], ["Mg", 0.6914, 0.1693, 0.6875], ["O", 0.2729, 0.711, 0.0693], ["O", 0.047, 0.7413, 0.9142], ["O", 0.5517, 0.076, 0.5924], ["O", 0.5169, 0.3575, 0.4081], ["Mg", 0.6448, 0.4669, 0.6561], ["Hf", 0.8732, 0.4876, 0.1951], ["O", 0.7968, 0.674, 0.8982], ["O", 0.8957, 0.1089, 0.2618], ["Hf", 0.2391, 0.0949, 0.2681], ["Hf", 0.9023, 0.7666, 0.0572], ["Hf", 0.6721, 0.913, 0.5306], ["O", 0.0914, 0.9809, 0.9017], ["O", 0.4045, 0.1883, 0.2651], ["O", 0.3313, 0.4847, 0.3096], ["Hf", 0.3533, 0.8535, 0.4162], ["Hf", 0.9227, 0.058, 0.8301], ["O", 0.7764, 0.7716, 0.6305], ["Hf", 0.4115, 0.8603, 0.0404], ["O", 0.5499, 0.9174, 0.1462], ["O", 0.0546, 0.7271, 0.6802], ["Hf", 0.6484, 0.5676, 0.9692], ["O", 0.9685, 0.2299, 0.4956], ["O", 0.8316, 0.9076, 0.9291], ["O", 0.0441, 0.209, 0.9049], ["O", 0.852, 0.2444, 0.7718], ["Mg", 0.1686, 0.7851, 0.1987], ["Hf", 0.5704, 0.29, 0.2296], ["O", 0.1707, 0.1328, 0.1017], ["O", 0.5339, 0.8854, 0.4077], ["O", 0.749, 0.3487, 0.2684], ["O", 0.0352, 0.0182, 0.6709], ["O", 0.5013, 0.654, 0.2841], ["Hf", 0.4725, 0.5426, 0.4348], ["O", 0.5912, 0.6472, 0.7931], ["Hf", 0.9078, 0.3363, 0.9431], ["Hf", 0.1506, 0.8735, 0.7551], ["O", 0.5912, 0.1841, 0.0694], ["O", 0.3303, 0.2585, 0.5747], ["O", 0.7596, 0.9994, 0.7256], ["O", 0.9837, 0.7582, 0.4343], ["O", 0.6102, 0.4143, 0.8429], ["O", 0.3958, 0.6918, 0.5328], ["O", 0.0099, 0.6058, 0.1122], ["O", 0.2318, 0.8472, 0.5758], ["O", 0.0924, 0.0058, 0.3885], ["Hf", 0.145, 0.1317, 0.5442], ["O", 0.7424, 0.305, 0.5678], ["Hf", 0.4545, 0.0022, 0.7686], ["Hf", 0.1478, 0.5804, 0.9624], ["O", 0.3255, 0.2937, 0.857], ["Hf", 0.4595, 0.1779, 0.4602], ["O", 0.9209, 0.5153, 0.376], ["Hf", 0.9198, 0.9276, 0.3337], ["O", 0.0144, 0.8651, 0.175], ["O", 0.1737, 0.2356, 0.3764], ["O", 0.5177, 0.4286, 0.0873], ["Hf", 0.6902, 0.0104, 0.05], ["O", 0.8616, 0.5263, 0.6451], ["O", 0.2721, 0.5702, 0.8001], ["Mg", 0.6361, 0.7844, 0.2492], ["O", 0.5778, 0.9163, 0.9122], ["O", 0.3089, 0.9135, 0.2201], ["O", 0.8377, 0.14, 0.9964], ["O", 0.6269, 0.1495, 0.3506], ["O", 0.6525, 0.568, 0.4943], ["O", 0.5067, 0.6802, 0.0305], ["O", 0.2294, 0.7197, 0.352], ["Hf", 0.504, 0.2908, 0.9295], ["O", 0.7582, 0.7985, 0.3896], ["O", 0.3385, 0.8246, 0.8254], ["Hf", 0.3847, 0.5634, 0.1464], ["O", 0.3727, 0.0333, 0.9597], ["O", 0.5575, 0.1578, 0.815], ["Mg", 0.9882, 0.1572, 0.1171], ["O", 0.7609, 0.6465, 0.1433], ["O", 0.2512, 0.465, 0.0606], ["Mg", 0.9389, 0.6322, 0.7816], ["O", 0.7738, 0.436, 0.026]]}, "structure_after_r2scan": {"lattice_angstrom": [[10.556, -0.345, 0.242], [-0.345, 10.631, -0.097], [0.242, -0.097, 10.682]], "sites_fractional": [["Hf", 0.2711, 0.3806, 0.699], ["O", 0.9761, 0.3633, 0.1061], ["O", 0.4363, 0.4825, 0.6359], ["O", 0.013, 0.4747, 0.8489], ["Hf", 0.8228, 0.6558, 0.4842], ["Hf", 0.8128, 0.2198, 0.3865], ["Mg", 0.1578, 0.386, 0.397], ["Hf", 0.7035, 0.8193, 0.7972], ["O", 0.8159, 0.0445, 0.4744], ["O", 0.786, 0.9077, 0.1592], ["O", 0.138, 0.4896, 0.5621], ["Hf", 0.4175, 0.6705, 0.7192], ["O", 0.2749, 0.0436, 0.7372], ["O", 0.3366, 0.0289, 0.45], ["O", 0.539, 0.8473, 0.6783], ["Hf", 0.1329, 0.6839, 0.5168], ["Hf", 0.9502, 0.3677, 0.6172], ["O", 0.1131, 0.2643, 0.6566], ["Hf", 0.2133, 0.1279, 0.9267], ["Mg", 0.7012, 0.1706, 0.6847], ["O", 0.2682, 0.7049, 0.0748], ["O", 0.0547, 0.7419, 0.9105], ["O", 0.5579, 0.0734, 0.5902], ["O", 0.5183, 0.3585, 0.4028], ["Mg", 0.6525, 0.4613, 0.6459], ["Hf", 0.867, 0.5005, 0.1837], ["O", 0.7945, 0.6803, 0.8938], ["O", 0.9167, 0.1163, 0.2648], ["Hf", 0.2414, 0.0864, 0.2734], ["Hf", 0.9021, 0.7822, 0.053], ["Hf", 0.675, 0.9191, 0.5324], ["O", 0.0814, 0.9822, 0.906], ["O", 0.4123, 0.1783, 0.2633], ["O", 0.3161, 0.4706, 0.3205], ["Hf", 0.3583, 0.8404, 0.4089], ["Hf", 0.9263, 0.0639, 0.8222], ["O", 0.7741, 0.7837, 0.6271], ["Hf", 0.4079, 0.8566, 0.0472], ["O", 0.5463, 0.9178, 0.1506], ["O", 0.0466, 0.7257, 0.68], ["Hf", 0.6427, 0.5705, 0.9695], ["O", 0.9761, 0.3165, 0.4429], ["O", 0.8303, 0.9122, 0.9234], ["O", 0.0528, 0.2152, 0.9085], ["O", 0.8664, 0.246, 0.7604], ["Mg", 0.1468, 0.7619, 0.2066], ["Hf", 0.5735, 0.2886, 0.2232], ["O", 0.1744, 0.1417, 0.1136], ["O", 0.5415, 0.8785, 0.4099], ["O", 0.7548, 0.3482, 0.2575], ["O", 0.0377, 0.0042, 0.6751], ["O", 0.492, 0.6558, 0.2917], ["Hf", 0.4638, 0.5363, 0.4372], ["O", 0.5819, 0.6504, 0.8007], ["Hf", 0.9025, 0.3348, 0.9354], ["Hf", 0.148, 0.8643, 0.7652], ["O", 0.5928, 0.1848, 0.0618], ["O", 0.3514, 0.2428, 0.5978], ["O", 0.7576, 0.0045, 0.7283], ["O", 0.9916, 0.7657, 0.4391], ["O", 0.6072, 0.4172, 0.8368], ["O", 0.3744, 0.6813, 0.535], ["O", 0.011, 0.6254, 0.1122], ["O", 0.23, 0.8492, 0.5713], ["O", 0.0984, 0.0025, 0.4016], ["Hf", 0.1788, 0.1002, 0.5624], ["O", 0.7519, 0.3054, 0.5643], ["Hf", 0.4562, 0.9958, 0.7708], ["Hf", 0.1474, 0.5779, 0.965], ["O", 0.3266, 0.2891, 0.8618], ["Hf", 0.4693, 0.1744, 0.4597], ["O", 0.9019, 0.5424, 0.3583], ["Hf", 0.9278, 0.9373, 0.3389], ["O", 0.0168, 0.8717, 0.1786], ["O", 0.2047, 0.2175, 0.4067], ["O", 0.5103, 0.426, 0.0915], ["Hf", 0.689, 0.0126, 0.0472], ["O", 0.8563, 0.5317, 0.6401], ["O", 0.2709, 0.5592, 0.8048], ["Mg", 0.6371, 0.7904, 0.2509], ["O", 0.5733, 0.9162, 0.9131], ["O", 0.303, 0.906, 0.2236], ["O", 0.8377, 0.1467, 0.9959], ["O", 0.632, 0.1529, 0.3442], ["O", 0.6427, 0.5775, 0.4984], ["O", 0.5024, 0.6766, 0.0403], ["O", 0.2265, 0.7021, 0.3478], ["Hf", 0.5055, 0.2882, 0.9293], ["O", 0.7668, 0.8088, 0.3866], ["O", 0.3316, 0.8161, 0.8218], ["Hf", 0.3717, 0.5571, 0.1572], ["O", 0.3662, 0.0241, 0.963], ["O", 0.5588, 0.1575, 0.8131], ["Mg", 0.9942, 0.1789, 0.1129], ["O", 0.7571, 0.6538, 0.1354], ["O", 0.2405, 0.4623, 0.0605], ["Mg", 0.9362, 0.6253, 0.7858], ["O", 0.7702, 0.4405, 0.0138]]}, "run_times": ["r²SCAN and HSE06 on the channel's crystal in our DFT code (8 atoms): 8 s on 16 vCPUs (Intel Xeon).", "melt, quench and vibrations of the glass with PET-MAD, 6 runs (98 atoms): 1,162 to 2,651 s each on 4 vCPUs (AMD EPYC, Intel Xeon).", "r²SCAN relaxation of the glass in our DFT code, 6 runs (98 atoms): 187 to 298 s each on 16 vCPUs (AMD EPYC).", "levels of the glass in our DFT code, once with HSE06 and twice with dielectric-dependent PBE0, 6 runs (98 atoms): 358 to 426 s each on 16 vCPUs (AMD EPYC).", "melt and quench of the insulator on the channel with PET-MAD, 10 runs (278 atoms): 808 to 1,559 s each on 16 vCPUs (AMD EPYC, Intel Xeon).", "r²SCAN relaxation of the stack in our DFT code, 10 runs (374 atoms): 238 to 761 s each on 16 vCPUs (AMD EPYC, Intel Xeon)."]}